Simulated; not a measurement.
{"formula": "Rb2Pu3VO12", "space_group": "C2/m", "property": "magnetic ground state among collinear orders", "method": {"name": "r²SCAN+U (U = 1 eV on Pu and 1 eV on V)", "program": "dft", "known_error": "Our tests don't give its error for the magnetic order of a compound of Np or Pu, and it can choose the wrong order, or give one to a crystal that really has none."}, "notes": ["The moments are spins alone, and a site's is that within a sphere whose radius is about 0.4 of its atom's shortest bond.", "A label such as Pu1 counts that element's sites, in the structure's order.", "The values with spin–orbit coupling rest on a further run, with no atom moved and the spins started along c. All the others leave it out. A small change in an actinide's spin doesn't show that the coupling matters little.", "The moments on plutonium are the spins alone, without the orbital moment, which opposes the spin and is usually as large or larger. The real moments on plutonium, and their order, may be quite different, or they may vanish.", "With spin–orbit coupling a gap in r²SCAN+U is usually too narrow, so it needn't be nearer the real one than the gap without.", "With a U, an order of the d orbitals can distort a crystal far more than it really does."], "caution": "Some of these results are doubtful; see the notes after them.", "structure": {"cell": {"a": 12.866, "b": 7.778, "c": 7.359, "beta": 122.01}, "sites": [["Rb", "4i", 0.3799, 0, 0.1744], ["Pu", "2a", 0, 0, 0], ["Pu", "4f", 0.25, 0.25, 0.5], ["V", "2c", 0, 0, 0.5], ["O", "4i", 0.061, 0, 0.819], ["O", "4i", 0.3252, 0, 0.546], ["O", "8j", 0.1099, 0.1666, 0.552], ["O", "8j", 0.1468, 0.2045, 0.1977]], "relaxed_in": "r²SCAN+U (U = 1 eV on Pu and 1 eV on V)", "starting_structure": "a calculated one from the Alexandria database"}, "values": {"magnetic_order": "ferromagnetic", "kind_of_order_is_decided_in_this_method": true, "net_moment_μB_per_formula_unit": 7.0, "magnetisation_T": 0.26, "site_moments_μB": {"Pu1": 2.58, "Pu2": 2.01, "V": 0.12, "O3": -0.07, "O1": -0.16, "O4": -0.14, "O2": -0.13}, "with_spin_orbit": {"sizes_of_spin_moments_μB": {"Pu": {"from": 1.86, "to": 2.45}, "O": 0.1}, "net_spin_moment_μB_per_formula_unit": 6.72}, "without_it_on_the_same_k_points": {"sizes_of_spin_moments_μB": {"Pu": {"from": 2.01, "to": 2.58}, "O": 0.12}, "net_spin_moment_μB_per_formula_unit": 7.0}, "list_of_orders": [{"order": "parallel spins", "energy_meV_per_magnetic_atom": 0}, {"order": "spins opposed in none of the Pu1–Pu2 pairs at 3.89 Å, half at 6.34 Å and half of the Pu2–Pu2 pairs at 6.43 Å", "energy_meV_per_magnetic_atom": 1.3}, {"order": "spins opposed in none of the Pu1–Pu2 pairs at 3.89 Å, all at 6.34 Å and all of the Pu2–Pu2 pairs at 6.43 Å", "energy_meV_per_magnetic_atom": 2.6}, {"order": "spins opposed in all of the Pu1–Pu2 pairs at 3.89 Å, none at 6.34 Å and all of the Pu2–Pu2 pairs at 6.43 Å", "energy_meV_per_magnetic_atom": 24}]}, "ground_state": {"method": "r²SCAN+U", "program": "dft", "energy_above_hull_meV_per_atom": 167}, "notes_on_the_results": {"notes": ["By their coarse meshes of k-points, the list's energies can be several meV off.", "The crystal's relaxation began in space group R-3m with 18 atoms in the primitive cell, and didn't keep that symmetry.", "This is the lowest state found from 12 collinear starts. The list's distances and energies, per Pu, are from rougher runs with fewer k-points, on the structure relaxed from parallel spins. With the full k-points, and relaxed only where that promised a gain, the best other state of short period (spins opposed in none of the Pu1–Pu2 pairs at 3.89 Å, all at 6.34 Å and all of Pu2–Pu2 at 6.43 Å) lies 2.6 meV per Pu higher. An order that turns over less often, as with two layers up and two down, or unevenly, as with one spin in four, lies closer to parallel spins, at +1.3 meV per Pu with the full k-points, but isn't counted as the best other state. The list leaves out further states, from +12.5 up.", "The electrons with a U may settle in several states, and this is the lowest that a search found in this cell. The orbitals with a U have less symmetry than the starting structure, and the atoms were free to follow."]}}